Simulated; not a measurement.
{"formula": "Ba2Au5In3", "space_group": "P-4m2", "property": "orbital make-up of the electronic states", "method": {"name": "r²SCAN, with Löwdin's projections of the states", "program": "our DFT code", "known_error": "In our tests on 61 crystals, our DFT code and VASP agreed within 0.05 eV on a centre and 1 point on a share nine times in ten, but another choice of orbitals often changes a share by 10 to 60% of itself, and typically moves a centre by 0.1 eV, or by 0.3 for an early metal's d and 0.7 for a metal's p."}, "notes": ["Our DFT code projects the states on free atoms' orbitals, made orthogonal by Löwdin's method, and our own script averages over energy, so counts and shares are approximate.", "A shell's centre is the mean energy of the middle 80% of its filled states, over all its element's atoms, and its marks are the means around their 10% and 90% points. Its count includes its share of the bonds, so a formally empty shell has one too.", "Energies are from the Fermi level, and states are counted down to −12 eV, or −17 for Ba 5p, In 5s and In 5p. A shell may have gaps between its marks, so its centre is a mean and needn't be a level. Weight in a distant band can pull a mark far out, and the centre too.", "Densities of states are of both spins, and are converged to about 5%, except beside narrow peaks and in dips. Those at the Fermi level are averaged over about 0.1 eV, so beside a steep edge they take in its tail.", "The rest of the states lies in shells that aren't named, such as most elements' outer s, or in no orbital, as between the atoms. Most metals' empty p shells aren't projected on, so their neighbours' counts and shares take in part of that weight.", "The empty d shell of Ba is projected on for the shares, and not for the counts.", "The d shell of Ba is wide enough to take in part of the neighbours' states, so its weight at the Fermi level can be too high.", "These states are calculated without spin–orbit coupling, which would split Au 5d, Ba 5p and In 5p."], "values": {"filled_shells": {"Ba 5p": {"electrons_per_atom": 6.0, "centre_eV": -13.83, "lower_mark_eV": -13.9, "upper_mark_eV": -13.6}, "Au 5d": {"electrons_per_atom": 9.8, "centre_eV": -4.29, "lower_mark_eV": -5.5, "upper_mark_eV": -2.8}, "In 5s": {"electrons_per_atom": 1.2, "centre_eV": -5.75, "lower_mark_eV": -8.3, "upper_mark_eV": -1.9}, "In 5p": {"electrons_per_atom": 2.4, "centre_eV": -2.78, "lower_mark_eV": -7.1, "upper_mark_eV": -0.4}}, "states_at_the_fermi_level_per_eV_per_atom": 0.34, "mean_states_per_eV_per_atom_in_ranges_from_the_fermi_level": {"−1.5 to 0 eV": 0.39, "−0.3 to 0 eV": 0.33, "0 to 0.3 eV": 0.31, "0 to 1.5 eV": 0.43}, "shares_at_the_fermi_level_percent": {"In 5p": 43, "Ba 5d": 19, "Au 5d": 9, "In 5s": 5, "the rest": 24}, "states_at_the_fermi_level_per_eV_per_atom_of_its_element": {"Ba 5d": 0.32, "Au 5d": 0.061, "In 5s": 0.057, "In 5p": 0.48}}, "structure": {"cell": {"a": 4.749, "c": 11.6}, "sites": [["Ba", "2g", 0, 0.5, 0.2209], ["Au", "1a", 0, 0, 0], ["Au", "1b", 0.5, 0.5, 0], ["Au", "1c", 0.5, 0.5, 0.5], ["Au", "2g", 0, 0.5, 0.8685], ["In", "1d", 0, 0, 0.5], ["In", "2g", 0, 0.5, 0.6369]], "relaxed_in": "r²SCAN", "starting_structure": "a calculated one from the Alexandria database"}, "ground_state": {"method": "r²SCAN", "program": "our DFT code", "energy_above_hull_meV_per_atom": 87, "magnetic_order": "none"}, "notes_on_the_results": {"notes": ["Within 1.5 eV of the Fermi level the density of states, per eV and atom and averaged over about 0.1 eV, is highest (0.64) at +0.95 eV. Within 1.5 eV of the Fermi level it is lowest (0.27) at +0.35 eV.", "The remaining notes are on the crystal's structure and ground state.", "Another structure of this formula, one from Alexandria in space group Ibam, lies 63 meV per atom below the crystal."]}, "run_times": {"this_property": ["Our DFT code, r²SCAN single point with density of states, 2 runs (10 atoms, 192 k-points, 1,176-point k-mesh for the density of states): 76 to 84 s each on 16 vCPUs (Intel Xeon).", "Of these, the runs added for the analysis of the shells (methods run: r²SCAN) used 22 vCPU-minutes.", "Of these, the runs added for the analysis of the Fermi level (methods run: r²SCAN) used 20 vCPU-minutes.", "A calculation may also rest on runs that weren't added for it."]}}